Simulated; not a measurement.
{"material": "amorphous SiO₂/largely crystalline HfO₂ with an oxide layer of 50% Ra and 50% Th", "family": "dipole layers between amorphous silica and largely crystalline hafnia", "design": {"dopant": "Ra", "codopant": "Th", "share": 50}, "added_cations_1e14_per_cm2": {"Ra": 3.63, "Th": 3.63}, "method": "Learned potentials made this structure. NEP89 quenched the two films, and PET-MAD relaxed them, and then, with every mass set to 25 u, melted the middle of the stack at 5000 K, held it at 3200 K for 4.5 ps, cooled it to 1400 K in 9 ps and then to 100 K, and relaxed it. r²SCAN at 500 eV (PAW, Γ point, dipole correction) then relaxed it for up to 12 steps, towards 0.12 eV/Å. Atoms tagged 0 stayed where the potentials put them, and those tagged 2 moved as one body. The undoped stacks' and crystalline oxides' values were calculated beforehand in the DFT code, with the same PAW files. A threshold shift is the vacuum step of a blank, which is the same stack with a layer of HfO₂, less this stack's.", "check_against_measurements": "This method missed its check: for six elements, differences between mean shifts were 0.32 V off, where 0.25 was allowed and predicting no change gives 0.44. That supports a large change's direction, and not its size. The other quantities are unchecked. No measured shift was compared for Ra. No measured shift was compared for Th.", "limits": "There is no silicon channel, gate metal or fixed charge, and the layer was put at the interface by hand. The potentials have no explicit long-range electrostatics. PET-MAD's energies favour large dipoles more than r²SCAN's do, so it probably exaggerates differences between layers. The slab's free faces can set its gap. The melt's height is fixed by an assumed volume for each oxide, which the added thickness mostly repeats.", "note": "This is one small glass. Its step scatters from glass to glass by 0.6 to 1.2 V, depending on the layer, so only the mean of many is a prediction. A state's shares are as the DFT code divides it among the atoms, and another division would give other shares.", "zero_of_the_shifts": "The blank only adds HfO₂ to HfO₂, which should shift nothing, yet its vacuum step lies 0.26 ± 0.05 V from that of the stack with no layer, for an unknown cause. So the zero of these shifts is unsure by about that much, and those from the blank were mostly more negative than the measured ones.", "threshold_shift_of_all_cells_V": {"mean": -0.759, "standard_error": 0.076, "cells": 128, "mean_from_the_stack_with_no_layer": -0.494}, "r2SCAN": {"vacuum_step_hafnia_less_silica_eV": -0.019, "slab_gap_eV": 3.274, "highest_filled_state_shares": {"O": 0.93, "Si": 0.0, "Hf": 0.04, "Th": 0.03, "Ra": 0.01}, "lowest_empty_state_shares": {"O": 0.58, "Si": 0.16, "Hf": 0.02, "Th": 0.23, "Ra": 0.01}, "threshold_shift_V": -1.574, "largest_force_left_eV_per_angstrom": 0.097, "dopants": {"Ra": {"effective_coordination_number": 6.67, "oxygen_bond_angstrom": 2.895, "share_of_its_oxygens_on_Si": 0.39, "share_of_its_oxygens_on_Hf": 0.68}, "Th": {"effective_coordination_number": 5.65, "oxygen_bond_angstrom": 2.354, "share_of_its_oxygens_on_Si": 0.55, "share_of_its_oxygens_on_Hf": 0.45}}, "Si_O_Si_bridges": 41, "oxygens_on_one_Si": 14, "O_O_bonds": 0}, "structure_from_the_learned_potentials": {"cell_angstrom": [10.5, 10.5, 30.0], "elements": "O O O Si O O Si O O Si Si Si O O Si Si O Si O Si O Si Si Si O O Si O Si O O O Si Si O O Si O O Si O O Si O O O O O O O O O O Si O Si Si O O Si O O O O O O O O Si O O O O O O O Hf Hf Hf Hf Hf Hf O Hf O Hf O O O O Hf O Hf O O O Hf O O Hf O O O O O O Hf Hf O O O O Hf Hf O O O O O O O O O O Hf O O O O O Hf Hf Hf Hf O Hf O Hf O O O O O Hf O Th Ra O O Ra Th Ra O O O O O Th Th O O O Ra O", "tags": "10010000100000111011110111110010001010000100001011110011000110000111010121122221211111121222112222112211111121212121211121222121221122221212122111111111111111111111", "positions_angstrom": [[0.189, 0.074, 12.506], [1.394, 6.51, 7.457], [8.62, 4.161, 5.2], [2.741, 4.771, 12.852], [8.257, 10.079, 8.74], [5.277, 7.773, 5.672], [3.845, 8.242, 6.24], [9.301, 0.424, 6.638], [2.692, 9.166, 12.642], [4.896, 7.31, 8.95], [1.675, 0.043, 8.826], [8.517, 4.153, 8.328], [9.757, 8.275, 7.371], [2.667, 0.768, 7.789], [7.34, 9.171, 9.888], [4.678, 3.511, 14.946], [6.415, 2.837, 9.685], [6.628, 7.547, 6.526], [4.573, 6.246, 10.058], [1.302, 9.533, 11.878], [3.952, 2.072, 9.858], [3.732, 2.4, 11.443], [4.367, 3.67, 6.243], [0.119, 6.693, 12.736], [10.338, 2.517, 16.715], [9.723, 6.715, 14.068], [9.092, 6.458, 10.215], [1.435, 5.713, 12.859], [2.022, 5.938, 6.075], [6.277, 7.185, 8.093], [9.52, 5.948, 11.712], [3.202, 4.806, 6.108], [3.911, 0.792, 6.778], [8.727, 9.536, 7.289], [8.38, 2.055, 14.599], [3.847, 7.892, 7.844], [10.216, 4.084, 16.174], [3.892, 2.138, 5.82], [4.679, 3.568, 7.832], [0.535, 7.675, 8.178], [0.061, 2.708, 6.369], [7.814, 2.842, 12.03], [7.195, 4.681, 5.87], [7.486, 8.92, 6.458], [1.434, 8.998, 8.422], [0.747, 5.16, 5.358], [3.5, 1.049, 12.231], [3.81, 9.864, 5.997], [10.451, 6.933, 9.488], [7.241, 10.089, 11.219], [5.634, 8.78, 9.717], [5.161, 2.954, 11.966], [7.202, 4.192, 7.408], [10.064, 4.243, 6.02], [8.081, 7.738, 10.173], [5.246, 6.142, 11.601], [5.148, 2.332, 8.761], [7.341, 6.294, 5.809], [0.371, 0.977, 8.624], [6.526, 3.397, 11.234], [1.86, 10.253, 10.444], [2.702, 7.331, 5.485], [9.688, 4.899, 7.471], [8.979, 2.593, 8.445], [5.714, 4.137, 5.392], [4.003, 5.652, 12.453], [6.474, 5.047, 11.51], [8.404, 5.094, 9.63], [9.943, 1.676, 7.493], [5.658, 7.568, 12.154], [5.21, 1.019, 7.774], [0.488, 8.086, 11.959], [10.069, 0.905, 24.8], [4.798, 8.947, 16.646], [2.927, 2.078, 20.809], [1.32, 3.298, 22.784], [3.072, 4.716, 23.265], [1.32, 2.053, 24.372], [8.325, 7.298, 24.375], [8.118, 5.939, 20.349], [6.572, 4.717, 23.265], [8.72, 2.989, 20.626], [2.98, 9.754, 21.224], [5.586, 7.567, 17.916], [0.591, 5.097, 17.035], [3.45, 10.182, 17.898], [8.704, 0.129, 18.504], [8.331, 8.547, 22.792], [10.424, 3.915, 14.542], [1.321, 5.826, 22.985], [10.072, 9.962, 23.278], [1.323, 8.547, 22.792], [4.882, 2.115, 20.887], [6.435, 6.631, 16.346], [10.076, 8.594, 24.754], [3.071, 8.596, 24.748], [8.321, 2.051, 24.37], [3.069, 3.348, 24.74], [4.839, 1.108, 17.39], [4.892, 9.05, 20.65], [10.07, 3.347, 24.745], [4.82, 0.577, 22.981], [10.197, 10.018, 21.108], [9.394, 10.211, 15.163], [3.064, 5.207, 21.088], [7.414, 2.333, 17.445], [8.45, 9.497, 20.207], [8.814, 1.132, 16.532], [4.823, 5.83, 22.977], [4.566, 5.845, 18.436], [6.569, 3.347, 24.736], [7.039, 1.806, 20.276], [3.069, 9.964, 23.274], [5.178, 0.148, 15.545], [3.076, 6.153, 24.793], [10.411, 2.123, 20.252], [8.323, 0.574, 22.986], [6.647, 4.753, 21.207], [9.153, 7.681, 19.955], [1.772, 0.281, 18.799], [3.071, 0.907, 24.796], [7.276, 6.382, 18.601], [1.319, 0.575, 22.987], [4.818, 3.304, 22.781], [6.57, 9.965, 23.273], [4.977, 3.502, 19.534], [6.573, 6.154, 24.792], [3.237, 4.076, 14.247], [8.327, 3.298, 22.784], [8.324, 5.827, 22.981], [6.545, 0.752, 18.451], [4.851, 5.432, 20.372], [4.819, 2.053, 24.366], [4.824, 7.3, 24.371], [10.072, 6.152, 24.797], [10.072, 4.713, 23.269], [4.799, 0.445, 19.705], [1.323, 7.299, 24.376], [3.792, 8.449, 18.988], [6.574, 8.596, 24.745], [6.591, 9.165, 18.847], [4.822, 8.552, 22.789], [6.568, 0.907, 24.794], [1.368, 0.826, 20.65], [4.47, 3.854, 16.507], [4.803, 9.636, 11.997], [2.456, 3.591, 18.177], [8.629, 4.653, 16.114], [2.97, 0.037, 16.005], [1.38, 7.303, 20.451], [8.439, 0.341, 13.23], [1.699, 1.467, 14.39], [6.158, 4.146, 14.581], [4.623, 1.922, 14.705], [9.72, 4.845, 21.122], [2.58, 3.521, 11.781], [5.728, 7.225, 20.501], [6.565, 4.5, 17.346], [8.328, 4.317, 13.81], [6.106, 10.188, 13.719], [6.703, 9.822, 21.247], [7.005, 0.075, 16.392], [9.0, 7.528, 16.472], [8.27, 4.237, 19.175]]}, "structure_after_r2SCAN": {"cell_angstrom": [10.5, 10.5, 30.0], "elements": "O O O Si O O Si O O Si Si Si O O Si Si O Si O Si O Si Si Si O O Si O Si O O O Si Si O O Si O O Si O O Si O O O O O O O O O O Si O Si Si O O Si O O O O O O O O Si O O O O O O O Hf Hf Hf Hf Hf Hf O Hf O Hf O O O O Hf O Hf O O O Hf O O Hf O O O O O O Hf Hf O O O O Hf Hf O O O O O O O O O O Hf O O O O O Hf Hf Hf Hf O Hf O Hf O O O O O Hf O Th Ra O O Ra Th Ra O O O O O Th Th O O O Ra O", "tags": "10010000100000111011110111110010001010000100001011110011000110000111010121122221211111121222112222112211111121212121211121222121221122221212122111111111111111111111", "positions_angstrom": [[0.261, 0.145, 12.506], [1.394, 6.51, 7.457], [8.62, 4.161, 5.2], [2.764, 4.845, 12.866], [8.257, 10.079, 8.74], [5.277, 7.773, 5.672], [3.845, 8.242, 6.24], [9.301, 0.424, 6.638], [2.72, 9.165, 12.617], [4.896, 7.31, 8.95], [1.675, 0.043, 8.826], [8.517, 4.153, 8.328], [9.757, 8.275, 7.371], [2.667, 0.768, 7.789], [7.321, 9.186, 9.899], [4.712, 3.816, 14.999], [6.449, 2.806, 9.648], [6.628, 7.547, 6.526], [4.594, 6.236, 10.042], [1.34, 9.596, 11.867], [3.957, 2.128, 9.871], [3.794, 2.396, 11.485], [4.367, 3.67, 6.243], [0.168, 6.801, 12.668], [10.456, 2.85, 16.629], [9.817, 6.947, 14.001], [9.088, 6.478, 10.203], [1.481, 5.809, 12.73], [2.022, 5.938, 6.075], [6.277, 7.185, 8.093], [9.526, 6.019, 11.7], [3.202, 4.806, 6.108], [3.911, 0.792, 6.778], [8.727, 9.536, 7.289], [8.383, 2.318, 14.564], [3.847, 7.892, 7.844], [10.311, 4.394, 16.048], [3.892, 2.138, 5.82], [4.679, 3.568, 7.832], [0.535, 7.675, 8.178], [0.061, 2.708, 6.369], [7.893, 2.856, 11.975], [7.195, 4.681, 5.87], [7.486, 8.92, 6.458], [1.434, 8.998, 8.422], [0.747, 5.16, 5.358], [3.593, 1.025, 12.245], [3.81, 9.864, 5.997], [10.45, 6.913, 9.463], [7.221, 10.102, 11.22], [5.614, 8.779, 9.72], [5.238, 2.947, 11.952], [7.202, 4.192, 7.408], [10.064, 4.243, 6.02], [8.074, 7.749, 10.137], [5.306, 6.122, 11.572], [5.148, 2.332, 8.761], [7.341, 6.294, 5.809], [0.371, 0.977, 8.624], [6.588, 3.373, 11.199], [1.892, 10.299, 10.425], [2.702, 7.331, 5.485], [9.688, 4.899, 7.471], [8.979, 2.593, 8.445], [5.714, 4.137, 5.392], [4.051, 5.651, 12.396], [6.519, 5.026, 11.424], [8.417, 5.101, 9.62], [9.943, 1.676, 7.493], [5.784, 7.516, 12.146], [5.21, 1.019, 7.774], [0.52, 8.159, 11.821], [10.287, 1.458, 24.852], [4.927, 9.316, 16.678], [3.128, 2.599, 20.862], [1.538, 3.851, 22.836], [3.291, 5.268, 23.317], [1.538, 2.606, 24.424], [8.544, 7.85, 24.427], [8.336, 6.433, 20.333], [6.79, 5.27, 23.316], [8.922, 3.499, 20.675], [3.185, 10.299, 21.277], [5.751, 8.002, 17.965], [0.7, 5.452, 16.827], [3.562, 10.592, 17.909], [8.86, 0.566, 18.498], [8.549, 9.1, 22.844], [10.451, 4.147, 14.411], [1.54, 6.379, 23.037], [10.291, 10.515, 23.33], [1.542, 9.1, 22.844], [5.075, 2.612, 20.949], [6.513, 6.981, 16.385], [10.294, 9.147, 24.806], [3.289, 9.149, 24.8], [8.539, 2.604, 24.422], [3.288, 3.901, 24.792], [4.952, 1.47, 17.418], [5.099, 9.562, 20.678], [10.288, 3.9, 24.797], [5.039, 1.13, 23.033], [10.392, 10.539, 21.148], [9.502, 10.544, 15.16], [3.272, 5.722, 21.15], [7.546, 2.754, 17.434], [8.649, 10.003, 20.238], [8.91, 1.483, 16.533], [5.041, 6.383, 23.029], [4.734, 6.294, 18.482], [6.787, 3.9, 24.788], [7.267, 2.296, 20.307], [3.288, 10.517, 23.326], [5.289, 0.488, 15.58], [3.294, 6.706, 24.845], [10.63, 2.655, 20.319], [8.542, 1.127, 23.038], [6.876, 5.291, 21.249], [9.343, 8.191, 19.981], [1.951, 0.821, 18.834], [3.289, 1.46, 24.848], [7.464, 6.856, 18.6], [1.537, 1.128, 23.039], [5.037, 3.856, 22.833], [6.789, 10.518, 23.325], [5.202, 3.983, 19.586], [6.791, 6.706, 24.844], [3.227, 4.318, 14.335], [8.545, 3.851, 22.836], [8.542, 6.38, 23.033], [6.685, 1.22, 18.492], [5.045, 5.906, 20.414], [5.038, 2.606, 24.418], [5.042, 7.853, 24.423], [10.29, 6.705, 24.849], [10.291, 5.266, 23.321], [5.0, 0.964, 19.786], [1.541, 7.852, 24.428], [3.956, 8.921, 19.057], [6.792, 9.148, 24.797], [6.703, 9.655, 18.915], [5.04, 9.105, 22.841], [6.787, 1.46, 24.846], [1.579, 1.329, 20.695], [4.606, 4.197, 16.556], [4.865, 9.593, 12.122], [2.543, 4.107, 18.334], [8.713, 4.947, 16.023], [3.088, 0.328, 16.013], [1.56, 7.852, 20.58], [8.477, 0.555, 13.253], [1.709, 1.69, 14.386], [6.151, 4.463, 14.502], [4.686, 2.233, 14.712], [9.926, 5.379, 21.169], [2.634, 3.491, 11.904], [5.89, 7.713, 20.523], [6.683, 4.931, 17.374], [8.32, 4.508, 13.776], [6.183, 10.358, 13.759], [6.918, 10.326, 21.3], [7.107, 0.469, 16.425], [9.231, 7.792, 16.427], [8.496, 4.713, 19.194]]}, "run_times": ["melt and quench of 2 cells with the learned potential PET-MAD, 64 runs (164 atoms): 2,146 to 8,077 s each on 4 vCPUs (AMD EPYC, Intel Xeon).", "r²SCAN relaxation, 128 runs (164 atoms): 296 to 2,464 s each on 16 vCPUs (AMD EPYC, Intel Xeon).", "HSE06 single point, 4 runs (164 atoms): 992 to 1,272 s each on 16 vCPUs (Intel Xeon)."]}